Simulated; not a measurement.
{"material": "amorphous W₅₃Pt₂₄Si₁₈Ni₅", "family": "amorphous metals", "design": {"base": "W", "second": "Si", "second_percent": 18, "third": "Ni", "third_percent": 5, "fourth": "Pt", "fourth_percent": 24}, "nominal_atomic_percent": {"Ni": 5.0, "Pt": 24.0, "Si": 18.0, "W": 53.0}, "method": "The learned potential PET-MAD-S 1.6 cooled 6 melts of about 100 atoms (starting temperature 2800 to 3100 K) at 30 to 34 K/ps, with its pressure corrected to DFT's, to 45% of their starting temperature, and then to 300 K in a few ps. r²SCAN then relaxed each glass's atoms and volume at 0 K. So fast a quench leaves more disorder than a real glass has, and the composition may really crystallise or unmix. VASP then calculated the cells in r²SCAN at one k-point, without spin. A cell counts as relaxed if no force is over 0.15 eV/Å. For the moduli, our DFT code relaxed the atoms of each cell further, to a tolerance of 0.01 eV/Å, in r²SCAN at one k-point, at VASP's volume and with spin treated as in VASP. In the cells that gave moduli, atoms moved by up to 0.56 Å, so some of the moduli are of a slightly different structure from the other values'. Our DFT code then relaxed the atoms again under each of six strains, at ±1%. A cell gives no moduli if an atom then moves by over 0.15 Å. The cells that stay elastic may be stiffer than the others. A standard error from two or three cells can be far too small. One k-point is coarse for a metal, so a finer mesh could move the moduli either way. The moduli are Voigt's averages, an upper bound. Neighbours are counted within the mean of their solid-angle shells, and their means are over the atoms. The mean bond length averages each kind of bond's median. The formation energy is from the elements' crystals and molecules, whose runs had their own cutoff and k-meshes, with no correction.", "check_against_measurements": {"summary": "Against measurements on amorphous metals, this method's mean error, and its root-mean-square error in a change, were: density 3% high and 9% (31 cases); Young's modulus 9% low and 17% (58 cases, and 2 with no value). Over amorphous materials of all sorts, they were 1% high and 2% for 50 bond lengths, and 1% high and 13% for 53 coordination numbers. No formation energy or thermal conductivity was compared. Magnetisations were compared almost only for alloys rich in Fe, Co and Ni. The spins start parallel, so a dilute alloy can keep a moment here and really be no ferromagnet, as Co₄₅Y₅₅ did, with 0.12 T. Moduli for which DFT relaxed the atoms under strain, as here, weren't compared with measurements. In those that were, a learned potential proposed how the atoms shift, which relaxes them less fully, and so gives stiffer values. So this record's method is probably further below measured moduli, on average, than that comparison shows.", "properties": {"density": {"bar": "missed, with an error in a change of 9%, against a bar of 5.5% and 80% for predicting no change", "least_change_taken_as_resolved": "10%"}, "Young's modulus": {"bar": "unchecked", "least_change_taken_as_resolved": "22%"}}}, "caution": "Some of these results are doubtful; see the notes after them.", "density_g_per_cm3": {"mean": 16.567, "standard_error": 0.031, "cells": 6}, "youngs_modulus_gpa": {"mean": 160.843, "standard_error": 5.606, "cells": 3}, "mean_coordination": {"mean": 11.953, "standard_error": 0.061, "cells": 6}, "mean_bond_length_angstrom": {"mean": 2.763, "standard_error": 0.003, "cells": 6}, "formation_energy_ev_per_atom": {"mean": 0.004, "standard_error": 0.005, "cells": 6}, "reuss_lower_bound_on_youngs_modulus_gpa": 149.025, "neighbours": {"Ni": {"Ni": {"number": 0.333, "median_distance_angstrom": 2.547}, "Pt": {"number": 2.333, "median_distance_angstrom": 2.694}, "Si": {"number": 2.1, "median_distance_angstrom": 2.347}, "W": {"number": 6.2, "median_distance_angstrom": 2.667}}, "Pt": {"Ni": {"number": 0.486, "median_distance_angstrom": 2.694}, "Pt": {"number": 2.486, "median_distance_angstrom": 2.836}, "Si": {"number": 2.243, "median_distance_angstrom": 2.494}, "W": {"number": 6.403, "median_distance_angstrom": 2.84}}, "Si": {"Ni": {"number": 0.583, "median_distance_angstrom": 2.347}, "Pt": {"number": 2.991, "median_distance_angstrom": 2.494}, "Si": {"number": 0.685, "median_distance_angstrom": 2.903}, "W": {"number": 6.083, "median_distance_angstrom": 2.681}}, "W": {"Ni": {"number": 0.585, "median_distance_angstrom": 2.667}, "Pt": {"number": 2.899, "median_distance_angstrom": 2.84}, "Si": {"number": 2.066, "median_distance_angstrom": 2.681}, "W": {"number": 7.195, "median_distance_angstrom": 2.853}}}, "notes_on_the_results": {"remarks": ["Cell 2 gave no elastic constants. An atom moved by over 0.15 Å under a strain of 1%, which doesn't count as elastic.", "Cell 5 gave no elastic constants. An atom moved by over 0.15 Å under a strain of 1%, which doesn't count as elastic.", "Cell 6 gave no elastic constants. An atom moved by over 0.15 Å under a strain of 1%, which doesn't count as elastic.", "For Si–Si, over half of the pairs counted lie more than 0.4 Å beyond the sum of their covalent radii, so the figures may take in near contacts as well as bonds."]}, "run_times": ["tight r²SCAN relaxation in our DFT code, 6 runs (100 atoms): 39 to 104 s each on 16 vCPUs (AMD EPYC, Intel Xeon).", "r²SCAN relaxations in our DFT code at a strain of each sign, 24 runs (100 atoms): 79 to 280 s each on 16 vCPUs (AMD EPYC, Intel Xeon)."]}